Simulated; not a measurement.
{"formula": "Na2SrAl4Si4O16", "space_group": "Iba2", "property": "band gap", "method": {"name": "HSE06, without phonons or spin–orbit coupling, but for the values that name the coupling", "program": "dft"}, "values": {"band_gap_eV": 6.63, "gap_type": "direct", "valence_top_at": "Γ", "conduction_bottom_at": "Γ", "least_direct_gap_eV": 6.63, "band_gap_with_spin_orbit_eV": 6.63}, "structure": {"cell": {"a": 8.416, "b": 9.863, "c": 16.753}, "sites": [["Na", "8c", 0.0385, 0.177, 0], ["Sr", "4a", 0, 0, 0.2503], ["Al", "8c", 0.0692, 0.3078, 0.3411], ["Al", "8c", 0.2232, 0.4527, 0.0936], ["Si", "8c", 0.0758, 0.2998, 0.6585], ["Si", "8c", 0.237, 0.4475, 0.9062], ["O", "8c", 0.0028, 0.2799, 0.7464], ["O", "8c", 0.0529, 0.354, 0.0939], ["O", "8c", 0.0779, 0.357, 0.9083], ["O", "8c", 0.1143, 0.1427, 0.3735], ["O", "8c", 0.1197, 0.1458, 0.6305], ["O", "8c", 0.2169, 0.0038, 0.4964], ["O", "8c", 0.2249, 0.405, 0.6567], ["O", "8c", 0.2265, 0.4235, 0.3459]], "relaxed_in": "r²SCAN", "starting_structure": "a measured one from the Crystallography Open Database"}, "ground_state": {"method": "r²SCAN", "program": "dft", "energy_above_hull_meV_per_atom": 0, "band_gap_eV": 5.49, "magnetic_order": "none"}, "notes_on_the_results": {"notes": ["Spin–orbit coupling doesn't change the gap in r²SCAN on this structure, and so is taken not to change HSE06's."], "on_the_method": {"known_error": "In our tests on 19 crystals other than halides to which it gave over 6 eV, HSE06 missed the measured gap, mostly an edge of absorption, by 0.65 eV on average, and was usually too narrow."}}, "run_times": {"this_property": ["HSE06 single point with band energies (54 atoms, 12 k-points, bands at 3 k-points): 49 s on 32 vCPUs (AMD EPYC).", "r²SCAN+SOC single point with band energies (54 atoms, 16 k-points, with a search for the band edges over many further k-points): 2.5 min on 16 vCPUs (AMD EPYC).", "Together these used 67 vCPU-minutes.", "Of these, the runs added for a study of the band edges with spin–orbit coupling (methods run: r²SCAN+SOC) used 41 vCPU-minutes.", "A calculation may also rest on runs that weren't added for it."]}}